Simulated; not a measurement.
{"formula": "C20H11Cl2F3N4", "space_group": "P-1", "property": "electric field gradients and quadrupole couplings", "method": {"name": "r²SCAN+rVV10", "program": "dft", "known_error": "In our tests on 74 crystals, 83 quadrupole couplings of various elements lay typically 10% from the measured ones, and within 25% four times in five, though small ones can be far off."}, "notes": ["The gradients are for atoms at rest. Vzz is the tensor's principal value of largest size. A coupling is the size of eQVzz/h, for the isotope's tabulated quadrupole moment Q (Stone, IAEA, INDC(NDS)-0833, 2021). A site's number counts its element's sites in the structure's order.", "Our tests had no ²H, and no ¹⁴N in a molecule. Where water or a CH₃, NH₃ or NH₄ group turns, a measured coupling is an average, and can be far smaller.", "The remaining notes are on the crystal's structure and ground state.", "In a crystal of molecules, the gap in r²SCAN+rVV10 was typically 35 to 45% narrower than by G₀W₀ in our tests."], "caution": "Some of these results are doubtful; see the notes after them.", "structure": {"cell": {"a": 7.315, "b": 9.392, "c": 13.695, "alpha": 85.44, "beta": 87.66, "gamma": 82.59}, "sites": [["C", "2i", 0.009, 0.2087, 0.2409], ["C", "2i", 0.0801, 0.9169, 0.7492], ["C", "2i", 0.0851, 0.0177, 0.8191], ["C", "2i", 0.1789, 0.1242, 0.7713], ["C", "2i", 0.2016, 0.2663, 0.5464], ["C", "2i", 0.2024, 0.2939, 0.8799], ["C", "2i", 0.2294, 0.4698, 0.9963], ["C", "2i", 0.2437, 0.4309, 0.9029], ["C", "2i", 0.2616, 0.62, 0.1313], ["C", "2i", 0.278, 0.3436, 0.4683], ["C", "2i", 0.2698, 0.6041, 0.03], ["C", "2i", 0.3085, 0.1582, 0.6022], ["C", "2i", 0.3017, 0.7457, 0.1675], ["C", "2i", 0.3178, 0.7188, 0.9661], ["C", "2i", 0.3493, 0.8584, 0.1035], ["C", "2i", 0.3568, 0.8446, 1.0028], ["C", "2i", 0.4654, 0.3131, 0.4472], ["C", "2i", 0.424, 0.793, 0.4984], ["C", "2i", 0.4966, 0.1307, 0.5794], ["C", "2i", 0.4518, 0.6057, 0.6389], ["H", "2i", 0.0245, 0.0152, 0.8919], ["H", "2i", 0.1531, 0.2234, 0.9405], ["H", "2i", 0.1852, 0.3931, 0.0534], ["H", "2i", 0.1918, 0.4248, 0.4249], ["H", "2i", 0.2233, 0.532, 0.1808], ["H", "2i", 0.289, 0.5006, 0.8423], ["H", "2i", 0.2958, 0.7564, 0.2458], ["H", "2i", 0.2795, 0.8188, 0.5175], ["H", "2i", 0.3251, 0.7095, 0.8876], ["H", "2i", 0.3793, 0.9569, 0.1324], ["H", "2i", 0.3923, 0.9327, 0.9525], ["N", "2i", 0.087, 0.3088, 0.2314], ["N", "2i", 0.1645, 0.9539, 0.6637], ["N", "2i", 0.2242, 0.0788, 0.6794], ["N", "2i", 0.2244, 0.2542, 0.7913], ["Cl", "2i", 0.0293, 0.6963, 0.4237], ["Cl", "2i", 0.3679, 1.0003, 0.3514], ["F", "2i", 0.2723, 0.5969, 0.6283], ["F", "2i", 0.4619, 0.5297, 0.3473], ["F", "2i", 0.4657, 0.669, 0.7231]], "relaxed_in": "r²SCAN+rVV10", "starting_structure": "a measured one from the Crystallography Open Database"}, "values": {"sites": {"C1": {"Vzz_1e21_V_per_m2": -3.46, "asymmetry": 0.03}, "C2": {"Vzz_1e21_V_per_m2": -0.97, "asymmetry": 0.72}, "C3": {"Vzz_1e21_V_per_m2": 1.03, "asymmetry": 0.71}, "C4": {"Vzz_1e21_V_per_m2": -1.69, "asymmetry": 0.27}, "C5": {"Vzz_1e21_V_per_m2": -3.22, "asymmetry": 0.61}, "C6": {"Vzz_1e21_V_per_m2": 3.6, "asymmetry": 0.35}, "C7": {"Vzz_1e21_V_per_m2": 3.88, "asymmetry": 0.27}, "C8": {"Vzz_1e21_V_per_m2": 2.62, "asymmetry": 0.42}, "C9": {"Vzz_1e21_V_per_m2": 3.44, "asymmetry": 0.13}, "C10": {"Vzz_1e21_V_per_m2": 2.54, "asymmetry": 0.33}, "C11": {"Vzz_1e21_V_per_m2": 2.76, "asymmetry": 0.29}, "C12": {"Vzz_1e21_V_per_m2": -1.88, "asymmetry": 1.0}, "C13": {"Vzz_1e21_V_per_m2": 3.15, "asymmetry": 0.1}, "C14": {"Vzz_1e21_V_per_m2": 3.02, "asymmetry": 0.1}, "C15": {"Vzz_1e21_V_per_m2": 3.07, "asymmetry": 0.19}, "C16": {"Vzz_1e21_V_per_m2": 2.91, "asymmetry": 0.17}, "C17": {"Vzz_1e21_V_per_m2": 1.85, "asymmetry": 1.0}, "C18": {"Vzz_1e21_V_per_m2": 2.69, "asymmetry": 0.44}, "C19": {"Vzz_1e21_V_per_m2": -3.18, "asymmetry": 0.61}, "C20": {"Vzz_1e21_V_per_m2": -3.92, "asymmetry": 0.02}, "H1": {"Vzz_1e21_V_per_m2": 3.04, "asymmetry": 0.08, "isotope": "2H", "quadrupole_coupling_size_MHz": 0.21, "highest_NQR_line_MHz": 0.162}, "H2": {"Vzz_1e21_V_per_m2": 2.62, "asymmetry": 0.07, "isotope": "2H", "quadrupole_coupling_size_MHz": 0.181, "highest_NQR_line_MHz": 0.139}, "H3": {"Vzz_1e21_V_per_m2": 2.74, "asymmetry": 0.07, "isotope": "2H", "quadrupole_coupling_size_MHz": 0.189, "highest_NQR_line_MHz": 0.145}, "H4": {"Vzz_1e21_V_per_m2": 2.85, "asymmetry": 0.08, "isotope": "2H", "quadrupole_coupling_size_MHz": 0.197, "highest_NQR_line_MHz": 0.152}, "H5": {"Vzz_1e21_V_per_m2": 2.76, "asymmetry": 0.07, "isotope": "2H", "quadrupole_coupling_size_MHz": 0.191, "highest_NQR_line_MHz": 0.146}, "H6": {"Vzz_1e21_V_per_m2": 2.87, "asymmetry": 0.07, "isotope": "2H", "quadrupole_coupling_size_MHz": 0.198, "highest_NQR_line_MHz": 0.152}, "H7": {"Vzz_1e21_V_per_m2": 2.91, "asymmetry": 0.06, "isotope": "2H", "quadrupole_coupling_size_MHz": 0.201, "highest_NQR_line_MHz": 0.154}, "H8": {"Vzz_1e21_V_per_m2": 2.82, "asymmetry": 0.09, "isotope": "2H", "quadrupole_coupling_size_MHz": 0.195, "highest_NQR_line_MHz": 0.15}, "H9": {"Vzz_1e21_V_per_m2": 2.88, "asymmetry": 0.06, "isotope": "2H", "quadrupole_coupling_size_MHz": 0.199, "highest_NQR_line_MHz": 0.153}, "H10": {"Vzz_1e21_V_per_m2": 2.88, "asymmetry": 0.05, "isotope": "2H", "quadrupole_coupling_size_MHz": 0.199, "highest_NQR_line_MHz": 0.152}, "H11": {"Vzz_1e21_V_per_m2": 2.9, "asymmetry": 0.06, "isotope": "2H", "quadrupole_coupling_size_MHz": 0.2, "highest_NQR_line_MHz": 0.153}, "N1": {"Vzz_1e21_V_per_m2": -8.32, "asymmetry": 0.19, "isotope": "14N", "quadrupole_coupling_size_MHz": 4.11, "highest_NQR_line_MHz": 3.28}, "N2": {"Vzz_1e21_V_per_m2": -8.36, "asymmetry": 0.86, "isotope": "14N", "quadrupole_coupling_size_MHz": 4.13, "highest_NQR_line_MHz": 3.99}, "N3": {"Vzz_1e21_V_per_m2": -7.63, "asymmetry": 0.35, "isotope": "14N", "quadrupole_coupling_size_MHz": 3.77, "highest_NQR_line_MHz": 3.16}, "N4": {"Vzz_1e21_V_per_m2": -8.69, "asymmetry": 0.06, "isotope": "14N", "quadrupole_coupling_size_MHz": 4.29, "highest_NQR_line_MHz": 3.28}, "Cl1": {"Vzz_1e21_V_per_m2": 36.4, "asymmetry": 0.15, "Vzz_axis": "towards a neighbouring C", "isotope": "35Cl", "quadrupole_coupling_size_MHz": 72.0, "highest_NQR_line_MHz": 36.1}, "Cl2": {"Vzz_1e21_V_per_m2": 36.8, "asymmetry": 0.14, "Vzz_axis": "towards a neighbouring C", "isotope": "35Cl", "quadrupole_coupling_size_MHz": 72.6, "highest_NQR_line_MHz": 36.4}, "F1": {"Vzz_1e21_V_per_m2": 27.4, "asymmetry": 0.05}, "F2": {"Vzz_1e21_V_per_m2": 27.4, "asymmetry": 0.05}, "F3": {"Vzz_1e21_V_per_m2": 27.4, "asymmetry": 0.03}}}, "ground_state": {"method": "r²SCAN+rVV10", "program": "dft", "energy_above_hull_meV_per_atom": 364, "magnetic_order": "none"}, "notes_on_the_results": {"notes": ["By Löwdin's projections, Cl1's p orbital along the axis of Vzz holds 1.25 electrons, and the two across it 1.93 each on average; Cl2's p orbital along the axis of Vzz holds 1.25 electrons, and the two across it 1.93 each on average. These counts move charge from anions to cations, so they compare only between sites with like neighbours, and to about 0.03 electron. In our tests such counts followed large changes of a gradient, but not always those of about 10%.", "Where the asymmetry is near 1, Vzz's sign and axis say little.", "The remaining notes are on the crystal's structure and ground state.", "Its volume ends 8% smaller than in the measured structure from which it began. The calculation leaves out thermal and zero-point expansion."]}, "run_times": {"this_property": ["r²SCAN+rVV10 single point with electric field gradients (80 atoms, 48 k-points): 72 s on 16 vCPUs (Intel Xeon).", "r²SCAN+rVV10 single point (80 atoms, 48 k-points): 84 s on 16 vCPUs (Intel Xeon).", "Together these used 42 vCPU-minutes."]}}